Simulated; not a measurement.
{"formula": "LuVO4", "space_group": "I4_1/amd", "property": "the electronic and static permittivities, Born charges and optical vibrations at Γ", "method": {"name": "the dielectric response, starting from the crystal as relaxed in r²SCAN", "program": "our DFT code", "run_in": "r²SCAN", "as_run": ["Our DFT code calculated the response to a field and the vibrations at Γ by perturbation theory in r²SCAN, for the relaxed crystal. The k-mesh may be coarse for the vibrations. It wasn't refined further, since a small error in their forces would change the static permittivity by under 4%."], "by_quantity": ["birefringence: r²SCAN, of the electrons alone, at long wavelengths; in size", "refractive index: r²SCAN, of the electrons alone, at long wavelengths"], "in_general": "Perturbation theory gives the electronic permittivity and, except in most magnets, the Born charges. Where it can't take the ground state's functional, another stands in. Harmonic vibrations give the ions' part. Against measurements, r²SCAN's electronic permittivity was typically 5% off (HSE06's 2%), at worst 31% high or 66% low, and the top frequency 3%. Across 120 crystals, r²SCAN's static permittivity was typically 4% off below 20, and 21% above. Our DFT code gives the electrons' response and force constants. A repeat uses VASP. Our own scripts take slopes where runs give only forces or Berry phases, impose symmetry and sum rules, find the modes, and apply Gonze and Lee's formulas."}, "notes": ["Our DFT code calculated the response to a field and the vibrations at Γ by perturbation theory in r²SCAN, for the relaxed crystal. The k-mesh may be coarse for the vibrations. It wasn't refined further, since a small error in their forces would change the static permittivity by under 4%."], "structure": {"origin_choice": 2, "cell": {"a": 7.016, "c": 6.215}, "sites": [["Lu", "4a", 0, 0.75, 0.125], ["V", "4b", 0, 0.25, 0.375], ["O", "16h", 0, 0.0631, 0.1996]], "relaxed_in": "r²SCAN", "starting_structure": "a measured one from the Crystallography Open Database"}, "values": {"electronic_permittivity": 4.14, "static_permittivity": 11.6, "refractive_index": 2.035, "birefringence": 0.179, "lowest_optical_vibration_at_Γ_in_cm⁻¹": 97, "highest_vibration_at_Γ_without_the_longitudinal_shift_in_cm⁻¹": 922, "highest_vibration_at_Γ_with_the_longitudinal_shift_in_cm⁻¹": 972}, "notes_on_the_results": {"notes": ["Electronic permittivity ε∞, with the ions held: 3.90 in the plane of a and b and 4.63 along c, with a mean of 4.14. Well below the gap and above the vibrations, the mean gives a refractive index of 2.035, and the birefringence is 0.179, with the higher index for a field along c.", "Born charges in e, as means over directions: Lu +4.32, V +3.88 (principal values +3.44, +3.44 and +4.76), O −2.05 (principal values −3.88, −1.47 and −0.81).", "Static permittivity, with the ions free and the cell held: 9.40 in the plane of a and b and 16.0 along c, with a mean of 11.6. Of the 7.48 that the ions add to the mean, 3.21 comes from the vibration at 189 cm⁻¹ (kinetic energy 50% O, 37% Lu and 12% V), 2.17 from that at 182 cm⁻¹ (35% O, 33% Lu and 31% V) and 0.98 from that at 799 cm⁻¹ (68% O and 32% V). The polar vibrations' mean frequency, weighted by what each adds and taken over inverse squares, is 212 cm⁻¹.", "Optical vibrations at Γ, without the longitudinal shift, run from 97 to 922 cm⁻¹, and number 33. The lowest one's kinetic energy is 100% O, and the highest one's 100% O. With the field that a long polar wave brings, the highest frequency in any direction is 972 cm⁻¹, and that vibration's kinetic energy is 66% O and 33% V."]}, "run_times": {"this_calculation": ["Our DFT code, r²SCAN DFPT Γ-point phonons, permittivity and Born charges with their ground state (12 atoms, 4×4×4 k-mesh, further k-points of its own for the field's response): 11 s on 16 vCPUs (AMD EPYC)."]}}